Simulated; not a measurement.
{"formula": "Y2(CN2)3", "space_group": "R-3c", "property": "point defect", "of": {"defect": "Hf on Y's site"}, "method": {"name": "r²SCAN supercell at one k-point, searched from several starting structures in PBEsol, relaxed in VASP, given its energies by single points in our DFT code, corrected for its size, and set against HSE06's band edges", "program": "VASP 6.6.1 for the supercells' structures, with our DFT code for their energies, our DFT code for the band edges and the permittivity, and pydefect 0.10.1 for the correction", "known_error": "Twenty donors' levels were 0.15 eV from measured ones on average, but the seven deeper than 0.1 eV were 0.4 off and the worst 1.4; formation energies were 0.5 eV off for Schottky and Frenkel pairs, nearly all in halides, and a like calculation of neutral oxygen vacancies was 0.8 eV off. All those tests but the oxygen vacancies' had VASP's energies for the supercells, and not our DFT code's. The cells weren't relaxed again in our DFT code, which would usually change the energies only slightly. A capture's relaxation and emission peak are more sensitive to that."}, "notes": ["Charges from +1 to −3 were calculated, in a supercell of 66 atoms whose images lie 10.6 Å apart. There, at one mean-value k-point, away from Γ, VASP relaxed 22 defect structures with PBEsol, and then, with r²SCAN, the best at each charge that the defect held. A relaxation stops, often at its first step in the second functional, once it is predicted to gain under 4 meV more in the first or 8 meV in the second, and that gain is counted. One that runs out of steps may have up to 50 meV left. The size correction (after Kumagai and Oba) uses a static permittivity of 6.0 to 12.7 by axis.", "Spin–orbit coupling is left out, though it is strong in the 5d shell of Hf, so any level or spin that involves that shell is less sure.", "The remaining notes are on the crystal's structure and ground state.", "The gap in r²SCAN is typically 20 to 30% too narrow, by our tests."], "caution": "Some of these results are doubtful; see the notes after them.", "structure": {"cell": {"a": 6.451, "c": 29.738}, "sites": [["Y", "12c", 0, 0, 0.1635], ["C", "18e", 0.2926, 0, 0.25], ["N", "36f", 0.0065, 0.4143, 0.9553]], "relaxed_in": "r²SCAN", "starting_structure": "a calculated one from the Materials Project"}, "values": {"host_band_gap_eV": 5.22, "stable_charges": [1, -1, -3], "transition_levels": [{"charges": "+1/-1", "above_valence_band_eV": 4.13, "below_conduction_band_eV": 1.09}, {"charges": "-1/-3", "above_valence_band_eV": 5.03, "below_conduction_band_eV": 0.2}], "formation_energy_with_fermi_level_at_valence_band_top_eV": {"+1": -1.31, "0": 3.0, "-1": 6.95, "-2": 12.25, "-3": 17.0}, "formation_energy_with_fermi_level_in_mid_gap_eV": 1.3, "growth_for_these_energies": {"chemical_potentials_from_elements_at_0_K_eV": {"Hf": -3.69, "Y": -3.33}, "in_equilibrium_with": ["elemental C", "solid YN from the Materials Project", "solid YHf₄N₆ from Alexandria"]}, "capture_of_a_carrier": {"charge_before": -1, "captures": "hole", "zero_phonon_line_eV": 3.95, "relaxation_energy_eV": null, "mean_phonon_energy_meV": null, "huang_rhys_factor": null, "classical_barrier_to_nonradiative_capture_eV": null, "emission_peak_if_radiative_eV": null, "emission_width_at_300_K_eV": null}}, "ground_state": {"method": "r²SCAN", "program": "our DFT code", "energy_above_hull_meV_per_atom": 7, "magnetic_order": "none"}, "notes_on_the_results": {"notes": ["Aligned by the mean electrostatic potential, HSE06's valence-band top lies 0.50 eV below r²SCAN's, and its conduction-band bottom 0.30 eV above r²SCAN's, whose gap is 4.42 eV with the supercell's settings. Unless it is said below, a deep level stays put while those edges move, so its depth changes by that edge's shift.", "The formation energies and levels are from single points in our DFT code with r²SCAN, at the same k-point, on the structures that VASP relaxed: the perfect cell's and the defect's at charges of +1, 0, −1, −2 and −3. The elements' energies are our DFT code's too, as the chemical potentials are. The structures, the spins, the orbitals that decide which states count and the relaxation that follows a capture are VASP's. So are r²SCAN's own gap and band edges above, and the energy by which the perfect crystal traps a carrier, which therefore compares only roughly with the energies here.", "The level (+1/−1) takes more than one electron at once (negative U), and there the charge 0 lies 0.19 eV higher. The level (−1/−3) takes more than one electron at once (negative U), and there the charge −2 lies 0.28 eV higher.", "At a charge of +1, it has 6 N at 2.15 to 2.20 Å, where Y had 6 N at 2.34 to 2.39 Å. At a charge of −1, it has 6 N at 1.94 to 2.37 Å, where Y had 6 N at 2.34 to 2.39 Å. At a charge of −3, it has 4 N at 2.12 to 2.56 Å and 2 C at 2.19 to 2.25 Å, where Y had 6 N at 2.34 to 2.39 Å (of which 2 N are now 2.71 to 3.45 Å away), and lies 1.0 Å off the site.", "By these energies the crystal can't form from N₂ at 1000 K and 1 bar (−1.03 eV for N), so the growth that needs the least of that gas is taken, whether or not it is the best.", "At a charge of −1 the defect can capture a hole from the valence-band top, which frees 3.95 eV. The energy that the atoms then give to phonons is too sensitive to the small forces that were left on the initial structure, so it isn't given, and nor is what follows from it. Any error in HSE06's gap passes into these energies. This capture is at the level (0/−1), 3.95 eV above the valence-band top and 1.28 eV below the conduction-band bottom. That isn't among the levels above, since the state at a charge of 0 misses being stable by 0.19 eV where it comes nearest. In that state, with one unpaired electron and 47% of the atoms' spin on one Hf, it has 6 N at 2.17 to 2.25 Å, where Y had 6 N at 2.34 to 2.39 Å. Transitions within Hf's own d or f shells weren't calculated. The hole is taken from its band's edge, though by this method it first traps itself in this crystal, by 0.54 eV, which would lower the zero-phonon line by as much.", "Where Hf has a partly filled d or f shell, its levels are less sure, since r²SCAN misplaces such a shell. That near the conduction-band bottom, and at so high a charge, (−1/−3) may not lie in the gap at all, given the error of the correction for the cell's size.", "With the Fermi level less than 1.31 eV above the valence-band top its energy is below zero, so it would form until it had pushed the Fermi level back.", "The size correction reaches 1.7 eV, so the energy at a charge of −3 is less sure. The level (−1/−3) lies inside r²SCAN's own conduction band, and would leave the gap if it moved with that edge to HSE06's. Each charge's spin was chosen at a k-point that splits degenerate levels, and in PBEsol unless another came close there, so a higher one may be the true one. Only the nearest neighbours are listed, so longer bonds may be left out. HSE06 often makes so wide a gap too narrow, by a few tenths of an eV or, in the widest, by over 2 eV, so levels may lie further from one edge or both than is given, and one just inside the true gap may be missed. The edges' error also passes into the formation energies of charged states, and of those with a shallow or localised carrier.", "The remaining notes are on the crystal's structure and ground state.", "The crystal lies 7 meV per atom above another structure of this formula, one built by analogy with a form of Tm₂C₃N₆, in space group C2/m."]}, "run_times": {"this_property": ["Our DFT code, r²SCAN single point (22 atoms, 36 k-points): 7 s on 4 vCPUs (AMD EPYC).", "Our DFT code, HSE06 single point with band energies (22 atoms, 25 k-points, bands at 4 k-points): 77 s on 16 vCPUs (AMD EPYC).", "Our DFT code, r²SCAN single point with band energies (22 atoms, 64 k-points, bands at 4 k-points): 10 s on 4 vCPUs (AMD EPYC).", "Our DFT code, r²SCAN DFPT Γ-point phonons, permittivity and Born charges with their ground state (22 atoms, 36 k-points, further k-points of its own for the field's response): 47 s on 16 vCPUs (Intel Xeon).", "pydefect, finite-size charge corrections, 24 runs: 2 to 3 s each on 4 vCPUs (Intel Xeon), summing to 52 s.", "Our DFT code, r²SCAN single point, 6 runs (66 atoms, 1 k-point): from 20 s to 50 s (spin-polarised, charged cell) on 4 vCPUs (Intel Xeon), summing to 3.1 min.", "Its runs, timed or not, include those on the perfect crystal, and any on an element, but not those behind its hull of competing phases."]}}